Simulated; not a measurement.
{"material": "amorphous Al₆₀Si₃₂B₈ oxynitride with 50% N", "nominal_atomic_percent": {"Al": 25.77, "B": 3.44, "N": 28.52, "O": 28.52, "Si": 13.75}, "how_its_cells_were_made": "The learned potential PET-MAD-S 1.6 cooled 6 melts of about 99 atoms (starting temperature 3900 to 4300 K) at 110 to 120 K/ps, with its pressure corrected to DFT's, to 45% of their starting temperature, and then to 300 K in a few ps. VASP, in r²SCAN+rVV10 without spin, then relaxed each glass's atoms and volume at 0 K. Springs kept the hot anions from pairing. So fast a quench leaves more disorder than a real glass has, and the composition may really crystallise or unmix.", "cell": "Number 3 of 6. One cell's values scatter about the glass's.", "atoms_in_the_cell": {"Al": 26, "B": 3, "N": 29, "O": 28, "Si": 14}, "structure": {"method": "A learned potential's quench, last relaxed in r²SCAN+rVV10 by our DFT code.", "cubic_cell_side_angstrom": 10.45, "positions_angstrom": {"Al": [[8.13, 0.78, 1.36], [5.18, 9.95, 7.69], [7.49, 6.9, 2.49], [8.92, 2.22, 9.21], [9.86, 9.68, 10.4], [3.2, 3.3, 2.89], [1.65, 0.63, 3.78], [3.88, 5.22, 5.74], [4.84, 0.89, 1.91], [6.47, 5.58, 4.54], [1.89, 3.05, 7.28], [0.42, 4.36, 9.67], [4.21, 7.71, 6.22], [9.66, 6.52, 0.37], [2.79, 7.72, 8.75], [9.83, 1.94, 5.63], [3.41, 4.92, 8.41], [9.27, 5.23, 5.4], [3.59, 1.83, 9.41], [0.29, 9.07, 2.31], [1.79, 5.39, 1.88], [9.8, 7.98, 7.58], [7.42, 1.72, 6.73], [1.35, 6.78, 4.54], [7.09, 9.33, 5.92], [4.23, 4.7, 0.34]], "B": [[5.38, 3.62, 3.49], [8.19, 7.63, 5.09], [0.99, 1.62, 9.52]], "N": [[2.63, 8.66, 10.34], [3.63, 3.65, 6.78], [1.99, 1.76, 8.54], [8.15, 6.42, 4.29], [8.15, 4.99, 6.86], [8.38, 0.65, 9.95], [3.73, 6.24, 9.84], [0.28, 6.23, 6.02], [6.67, 3.86, 3.94], [3.05, 6.33, 7.16], [8.24, 5.72, 1.28], [9.48, 3.57, 4.39], [3.64, 0.88, 0.52], [4.28, 4.6, 3.86], [10.43, 0.55, 4.59], [5.23, 9.31, 5.79], [3.13, 6.65, 2.01], [7.85, 7.67, 6.55], [8.34, 8.98, 4.59], [1.78, 2.45, 3.45], [3.29, 6.94, 4.73], [1.8, 10.03, 2.24], [1.22, 5.16, 3.6], [7.79, 3.69, 9.65], [7.08, 0.0, 7.4], [0.05, 2.62, 9.93], [5.56, 6.15, 6.08], [9.02, 8.75, 9.03], [1.49, 4.62, 8.24]], "O": [[1.0, 7.38, 8.3], [7.47, 8.28, 1.43], [0.86, 3.05, 5.85], [7.92, 1.68, 5.03], [4.95, 8.27, 1.09], [9.51, 5.63, 9.18], [6.25, 2.92, 7.09], [0.94, 0.27, 10.17], [0.62, 5.44, 0.61], [2.91, 4.09, 1.36], [10.39, 9.11, 6.46], [4.09, 3.57, 9.45], [8.02, 2.24, 2.3], [4.56, 1.18, 7.99], [10.35, 8.04, 0.91], [4.78, 10.37, 3.31], [0.38, 8.27, 3.94], [6.87, 6.08, 8.67], [9.46, 10.17, 1.7], [5.81, 4.5, 1.03], [9.06, 2.05, 7.35], [4.87, 1.52, 5.42], [6.4, 0.17, 1.32], [2.78, 10.44, 5.02], [4.85, 2.56, 2.71], [5.77, 6.64, 3.2], [4.01, 8.63, 7.84], [6.32, 9.3, 9.52]], "Si": [[2.35, 10.18, 0.67], [7.34, 4.51, 0.6], [9.98, 9.45, 4.95], [4.37, 0.02, 4.84], [4.1, 6.37, 3.34], [8.02, 2.83, 3.81], [7.79, 9.89, 8.88], [6.27, 9.06, 0.72], [0.79, 3.6, 4.16], [1.34, 6.06, 7.32], [4.78, 2.39, 6.78], [6.96, 6.28, 7.03], [3.6, 7.49, 0.62], [8.11, 4.96, 8.55]]}}, "density": {"method": "The volume that VASP's r²SCAN+rVV10 gave after the learned potential's quench.", "known_error": "It was 4% from the measured density (root mean square) in 45 oxide glasses and dense films.", "g_per_cm3": 2.88}, "thermal_conductivity": {"method": "Calculated by the harmonic theory of Allen and Feldman, in r²SCAN+rVV10 without spin, by our plane-wave PAW DFT code. That relaxed the cell's atoms again at its volume, to 0.003 eV/Å, and found its force constants by perturbation theory, at 500 eV and Γ. They were interpolated to 4×4×4 wavevectors, with the long-ranged forces of the Born charges. A mode's diffusivity sums its couplings to the others by the heat flux, and we gave that sum's delta function a Gaussian's standard deviation of 1.7 meV, which is four spacings of the lower half of the modes. The modes have Bose–Einstein statistics, and the structure is frozen at every temperature. Anharmonicity, the long free paths of sound waves, any electrons' heat and a film's interfaces are left out.", "known_error": "It usually reads low, and it failed its check on films. For about 55 bulk oxide glasses at room temperature, it gave a median 0.8 of the measured value, and 0.65 to 1.1 for eight in ten. About a quarter of those were measured as diffusivities, which we multiplied by our own heat capacities. For 19 oxide and nitride films the median was 0.8 too, but that range was 0.5 to 1.6, and it predicted the changes between one laboratory's films no better than assuming none. In–Zn and In–Ga–Zn oxides read 0.45 to 0.75, and no oxide of Hf or Zr could be checked. Other temperatures are nearly unchecked, and the cold values can be much lower still, as Si₃N₄'s was at 100 K.", "cautions": ["Some of these results are doubtful; see the notes after them."], "at_300_k_w_per_m_k": 1.27, "along_x_y_and_z_at_300_k_w_per_m_k": [1.24, 1.26, 1.3], "by_temperature_w_per_m_k": {"100 K": 0.505, "150 K": 0.787, "200 K": 0.998, "250 K": 1.15, "300 K": 1.27, "400 K": 1.42, "500 K": 1.51, "600 K": 1.56}, "notes_on_the_results": {"cautions": ["In this cell, halving or doubling the Gaussian changes the value at 100 K by 13%."]}}, "dielectric_response": {"method": "Perturbation theory in r²SCAN+rVV10 by our DFT code, on a shifted 2×2×2 mesh, with the ions' part from the harmonic modes at Γ. One soft mode can dominate that part in a cell.", "known_error": "These weren't themselves checked against measurements. In 356 oxide cells both constants were a median 2% above those of a method in VASP, whose static constant erred by about 25% against measured oxides. That one was 1.6 to 1.8 times too high for five of nine films with much La or Zr, and only 0.4 to 0.6 of the four highest measured constants, those of Nb₂O₅, SrTa₂O₆, LaLuO₃ and a bismuth borate.", "electronic_dielectric_constant": 3.31, "static_dielectric_constant": 7.71, "mean_born_charges_e": {"Al": 2.73, "B": 1.9, "N": -2.25, "O": -1.93, "Si": 3.06}}, "run_times": ["r²SCAN+rVV10 relaxation, perturbation theory with a field and Allen–Feldman sums in our DFT code (100 atoms): 385 s on 16 vCPUs (AMD EPYC)."]}